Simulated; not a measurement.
{"formula": "NbRhGe", "space_group": "F-43m", "property": "lattice thermal conductivity", "of": {"temperature_K": 300}, "method": {"name": "the phonons' Boltzmann equation with three-phonon, four-phonon and isotope scattering, and wave-like tunnelling between branches, on forces from r²SCAN", "program": "The DFT code, phono3py 4.13 and FourPhonon 1.3, with our own scripts for the force constants", "known_error": "In our test of r²SCAN near 300 K on 44 crystals that are bonded in three dimensions, it lay typically 13% above single crystals' measured values and 50% above polycrystals', and one in ten was off by a factor of 2."}, "notes": ["The conductivity is a mean over directions, for the perfect lattice as it is at 0 K, whether or not that survives to this temperature.", "The force constants were fitted to the forces in 78 randomly displaced supercells, with Born charges found by perturbation theory with r²SCAN.", "The strongest bonds set the cubic forces' share, which says little of a loosely held atom.", "The carriers' medians are weighted by the heat that each mode carries, and that of the free path needn't be the product of the other two. These medians follow whichever modes still carry the heat, so more scattering can raise them.", "Branches are counted from the lowest at each wavevector.", "The phonons' mesh has 4,913 wavevectors, and a listed mode's share of the heat is that of all its equivalent wavevectors together. The modes nearest Γ also stand for the longer waves that the mesh misses, so their shares, and those of the lowest frequencies, depend on the mesh.", "The grains' walls are taken to scatter every phonon.", "The crystal is taken as perfectly ordered, and any mixing of its elements on one kind of site, as in a solid solution, would usually lower the conductivity, and greatly if their masses differ widely.", "Wavevectors q are in the reciprocal axes of the conventional cell.", "The remaining notes are on the crystal's structure and ground state.", "In an intermetallic compound, boride, carbide or silicide of a transition metal, the gap in r²SCAN can be too wide as well as too narrow."], "caution": "The crystal's structure or ground state is in some doubt; see the notes after the results.", "values": {"conductivity_W_per_m_K": 35, "isotopically_pure_conductivity_W_per_m_K": 38, "conductivity_in_100_nm_grains_W_per_m_K": 19, "frequency_below_which_heat_is_carried_in_100_nm_grains_cm-1": {"50%": 122, "90%": 194}, "percent_of_heat_by_the_lowest_three_branches_in_100_nm_grains": 81, "lattice_thermal_diffusivity_mm2_per_s": 16, "isochoric_heat_capacity_MJ_per_m3_K": 2.2, "heat_carriers": {"median_free_path_nm": 70, "median_speed_km_per_s": 2.8, "median_lifetime_ps": 19, "percent_of_heat_capacity_that_carries_half_the_heat": 4.0}, "frequency_below_which_heat_is_carried_cm-1": {"50%": 103, "90%": 182}, "percent_of_heat_by_frequency_cm-1": {"0 to 25": 7, "25 to 50": 13, "50 to 75": 13, "75 to 100": 14, "100 to 125": 17, "125 to 150": 14, "150 to 175": 10, "175 to 200": 6, "200 to 225": 3, "over 225": 3}, "percent_of_heat_by_branch": {"1": 27, "2": 26, "3": 35, "4": 4, "5": 2, "6": 4, "7 to 9": 2}, "modes_that_carry_the_most_heat": [{"branch": 3, "at": "q = (1/17, 1/17, 1/17)", "equivalent_wavevectors": 8, "frequency_cm-1": 35, "speed_km_per_s": 6.0, "lifetime_ps": 130, "percent_of_heat": 3.3}, {"branch": 3, "at": "q = (3/17, 1/17, 1/17)", "equivalent_wavevectors": 24, "frequency_cm-1": 63, "speed_km_per_s": 5.7, "lifetime_ps": 54, "percent_of_heat": 2.5}, {"branch": 1, "at": "q = (1/17, 1/17, 1/17)", "equivalent_wavevectors": 8, "frequency_cm-1": 16, "speed_km_per_s": 2.8, "lifetime_ps": 400, "percent_of_heat": 2.2}, {"branch": 2, "at": "q = (1/17, 1/17, 1/17)", "equivalent_wavevectors": 8, "frequency_cm-1": 16, "speed_km_per_s": 2.8, "lifetime_ps": 400, "percent_of_heat": 2.2}, {"branch": 3, "at": "q = (2/17, 2/17, 0)", "equivalent_wavevectors": 12, "frequency_cm-1": 55, "speed_km_per_s": 5.8, "lifetime_ps": 69, "percent_of_heat": 1.8}, {"branch": 3, "at": "q = (2/17, 0, 0)", "equivalent_wavevectors": 6, "frequency_cm-1": 37, "speed_km_per_s": 5.5, "lifetime_ps": 120, "percent_of_heat": 1.8}, {"branch": 3, "at": "q = (5/17, 3/17, 1/17)", "equivalent_wavevectors": 48, "frequency_cm-1": 110, "speed_km_per_s": 5.1, "lifetime_ps": 20, "percent_of_heat": 1.3}, {"branch": 3, "at": "q = (4/17, 2/17, 0)", "equivalent_wavevectors": 24, "frequency_cm-1": 84, "speed_km_per_s": 5.4, "lifetime_ps": 30, "percent_of_heat": 1.2}], "heat_capacity_weighted_anharmonic_linewidth_percent_of_frequency": 0.24, "cubic_forces_at_classical_thermal_displacements_percent_of_harmonic": 12, "four_phonon_percent_of_heat_carrying_phonons_scattering": 5, "tunnelling_percent_of_conductivity": 0}, "structure": {"cell": {"a": 5.94}, "sites": [["Nb", "4a", 0, 0, 0], ["Rh", "4c", 0.25, 0.25, 0.25], ["Ge", "4b", 0.5, 0.5, 0.5]], "relaxed_in": "r²SCAN", "starting_structure": "a guess, made by putting other elements into a known structure and scaling its cell"}, "ground_state": {"method": "r²SCAN", "program": "dft", "energy_above_hull_meV_per_atom": 7, "magnetic_order": "none"}, "notes_on_the_results": {"notes": ["The conductivity would be 6% higher without four-phonon scattering, and 5% lower in the relaxation-time approximation.", "Our own correction for the longest sound waves, which phono3py's mesh samples poorly, gives 6% of the conductivity.", "By the fitted force constants, the lowest optical mode at Γ is 201 cm⁻¹, with 66% of its kinetic energy on Ge and 32% on Nb; and the lowest mode of the waves that double the cell, at L, is 112 cm⁻¹, moving the atoms mostly across the wavevector, with 51% of its kinetic energy on Rh, 27% on Nb and 22% on Ge. A mode can be low because its atoms are heavy, so these shares needn't show which atom is held most loosely.", "A separate calculation of its harmonic spectrum, by frozen waves, found no imaginary mode at its own wavevectors.", "The remaining notes are on the crystal's structure and ground state.", "The crystal lies 7 meV per atom above another structure of this formula, one from the Materials Project in space group Pnma."]}, "run_times": {"this_property": ["Drawing of randomly displaced supercells: 1 s on 4 vCPUs (Intel Xeon).", "r²SCAN single point, 78 runs: from 14 s (18 atoms, 18 k-points) to 40 s (30 atoms, 18 k-points) on 4 vCPUs (AMD EPYC), summing to 34 min.", "r²SCAN single point, 4 runs (30 atoms): from 17 s (36 k-points) to 25 s (48 k-points) on 16 vCPUs (AMD EPYC), summing to 85 s.", "r²SCAN DFPT permittivity and Born charges with their ground state (3 atoms, 432 k-points, 1,024-point k-mesh for the density and further k-points of its own for the field's response): 26 s on 4 vCPUs (AMD EPYC).", "phono3py and FourPhonon, phonon Boltzmann transport with three-phonon scattering and randomly sampled four-phonon processes, after a fit of force constants to given forces (3 atoms, 4,913 three-phonon q-points): 91 s on 16 vCPUs (AMD EPYC).", "Together these used 3.1 vCPU-hours."]}}